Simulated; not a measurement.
{"formula": "Sc4Pt7Ga6", "space_group": "Im-3m", "property": "Bader charges", "method": {"name": "r²SCAN, with Bader's analysis of the density", "program": "our DFT code", "known_error": "In our tests on over 100 crystals, our DFT code's and VASP's mean charges of an element differed by 0.01 e in the median, and by about 0.3 e at most, in perchlorates, where our DFT code's match a calculation with all the electrons."}, "notes": ["Sites are numbered by element in the order of the structure's list, and are given only where an element's atoms differ by 0.05 e or more.", "A Bader charge is not an oxidation state: in a salt it's usually smaller, and in an alloy it also counts how the atoms share the space.", "Our own script averages the atoms' charges, and gives any maximum of the density on a bond between two like atoms of a non-metal or metalloid to those atoms.", "Electrons between the atoms, as in an electride, count as an atom's unless the density has a maximum there.", "The values leave out spin–orbit coupling."], "values": {"mean_charges_e": {"Sc": 1.7, "Pt": -1.26, "Ga": 0.34}, "charges_of_unlike_sites_e": {"Pt1": -1.46, "Pt2": -1.23}, "mean_basin_volumes_Å3": {"Sc": 10.6, "Pt": 21.7, "Ga": 14.1}}, "structure": {"cell": {"a": 8.234}, "sites": [["Sc", "8c", 0.25, 0.25, 0.25], ["Pt", "2a", 0, 0, 0], ["Pt", "12d", 0.25, 0, 0.5], ["Ga", "12e", 0.3112, 0, 0]], "relaxed_in": "r²SCAN", "starting_structure": "a calculated one from the Alexandria database"}, "ground_state": {"method": "r²SCAN", "program": "our DFT code", "energy_above_hull_meV_per_atom": 0, "magnetic_order": "none"}, "run_times": {"this_property": ["Our DFT code, r²SCAN single point with Bader charges (17 atoms, 7×7×7 k-mesh): 42 s on 4 vCPUs (Intel Xeon)."]}}